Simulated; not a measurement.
{"formula": "CaY2S4", "space_group": "Pnma", "property": "point defect", "of": {"defect": "interstitial Y"}, "method": {"name": "DD-RSH-CAM supercell at one k-point, with the atoms held where r²SCAN left them after a search in PBEsol, and corrected for its size", "program": "VASP 6.6.1, with our DFT code for the band gap and the permittivities, and pydefect 0.10.1 for the correction"}, "notes": ["Charges from +3 to +1 were calculated, in a supercell of 84 atoms whose images lie 11.7 Å apart. There, at one mean-value k-point, away from Γ, VASP relaxed nine defect structures with PBEsol, and then, with r²SCAN, the best at each charge that the defect held. A relaxation stops, often at its first step in the second functional, once it is predicted to gain under 4 meV more in the first or 8 meV in the second, and that gain is counted. One that runs out of steps may have up to 50 meV left. The size correction (after Kumagai and Oba) uses a static permittivity of 14.3 to 15.5 by axis.", "VASP then ran DD-RSH-CAM on four of the defect's structures and on the perfect cell, with the atoms held. Those are the states that were stable in r²SCAN or might become so, and the hybrid hasn't tested any other charge. The valence-band top is the perfect cell's highest level, moved by r²SCAN's step from its k-point to the true top, and the gap of 3.0 eV is DD-RSH-CAM's by our DFT code. DD-RSH-CAM's share of exact exchange falls from 100% at short range to 18% at long range, which is the inverse of the crystal's electronic permittivity, and is half way between at 0.4 Å.", "Each charge's spin was chosen at a k-point that splits degenerate levels, and in PBEsol unless another came close there, so a higher one may be the true one. Only its likeliest places were calculated, so a lower one may have been missed. Only the nearest neighbours are listed, so longer bonds may be left out.", "The remaining notes are on the crystal's structure and ground state.", "The gap in r²SCAN is typically 20 to 30% too narrow, by our tests."], "caution": "Some of these results are doubtful; see the notes after them.", "values": {"host_band_gap_eV": 2.98, "stable_charges": [3, 2, 1, 0], "further_charges_may_be_stable": true, "transition_levels": [{"charges": "+3/+2", "above_valence_band_eV": 2.36, "below_conduction_band_eV": 0.62}, {"charges": "+2/+1", "above_valence_band_eV": 2.54, "below_conduction_band_eV": 0.43}, {"charges": "+1/0", "above_valence_band_eV": null, "below_conduction_band_eV": null}]}, "structure": {"cell": {"a": 12.997, "b": 3.898, "c": 13.133}, "sites": [["Ca", "4c", 0.1298, 0.25, 0.0819], ["Y", "4c", 0.3541, 0.25, 0.2967], ["Y", "4c", 0.3917, 0.25, 0.9168], ["S", "4c", 0.0288, 0.25, 0.8824], ["S", "4c", 0.2442, 0.25, 0.4744], ["S", "4c", 0.2821, 0.25, 0.737], ["S", "4c", 0.4672, 0.25, 0.1173]], "relaxed_in": "r²SCAN", "starting_structure": "a calculated one from the Materials Project"}, "ground_state": {"method": "r²SCAN", "program": "our DFT code", "energy_above_hull_meV_per_atom": 0, "magnetic_order": "none"}, "notes_on_the_results": {"notes": ["As the Fermi level rises through the gap, the defect's charge goes from +3 to +2, then +1, then 0. (+3/+2) lies 2.36 eV above the valence-band top and 0.62 eV below the conduction-band bottom. (+2/+1) lies 2.54 eV above the valence-band top and 0.43 eV below the conduction-band bottom. (+1/0) isn't settled: at a charge of 0, a further electron may well be held like the one before it, but this method can't show by how much. It isn't known whether the defect can turn negative.", "Counting from the valence-band top, the study from r²SCAN's energies, in HSE06's gap of 2.5 eV, has (+3/+2) at 1.83 eV; (+2/+1) unsettled at 2.29 eV; (+1/0) not settled. That puts (+3/+2) 0.64 eV below HSE06's conduction-band bottom. That study's energy at a charge of +2 isn't plain r²SCAN's, whose self-interaction tends to spread a carrier. The trapped electron's energy is taken from its orbital, as calculated in the same structure without that carrier. Not all of that study's levels are settled.", "At a charge of +3, it has 4 S at 2.49 to 2.53 Å. At a charge of +2, with one unpaired electron and 52% of the atoms' spin on two Y, it has 4 S at 2.50 to 2.53 Å. At a charge of +1, with two unpaired electrons and 35% of the atoms' spin on one Y, it has 4 S at 2.54 Å.", "With self-interaction taken out, the study in r²SCAN traps an electron 0.64 eV from the conduction-band bottom, at a charge of +2. Methods can differ by half an eV or more on such a carrier, even on one structure.", "The charge +2 is stable by only 0.09 eV, which is within this method's error, so it may not be stable at all.", "The remaining notes are on the crystal's structure and ground state.", "Learned potentials relaxed some other structures of this formula and put them higher, and DFT didn't calculate them, so one may still be lower."], "on_the_method": {"known_error": "This sort of defect wasn't checked systematically, but donors' levels deeper than 0.1 eV were 0.4 eV from measured ones on average, and anion vacancies' 0.2 eV."}}, "run_times": {"this_property": ["Our DFT code, r²SCAN DFPT permittivity and Born charges with their ground state (28 atoms, 24 k-points, further k-points of its own for the field's response): 6 s on one H100 GPU.", "Our DFT code, RPA@r²SCAN dielectric matrix at one q-point with its ground state (28 atoms, 2 k-points, 2,775 empty bands, 100 eV screening cutoff): 3.7 min on 16 vCPUs (AMD EPYC).", "Our DFT code, DD-RSH-CAM single point (28 atoms, 24 k-points): 3.8 min on 32 vCPUs (AMD EPYC).", "Our DFT code, r²SCAN single point (28 atoms, 20 k-points): 20 s on 4 vCPUs (AMD EPYC).", "Our DFT code, HSE06 single point (28 atoms, 24 k-points): 3.9 min on 32 vCPUs (AMD EPYC).", "Our DFT code, r²SCAN single point with band energies (28 atoms, 32 k-points, bands at 4 k-points): 10 s on 16 vCPUs (AMD EPYC).", "Our DFT code, r²SCAN DFPT Γ-point phonons, permittivity and Born charges with their ground state (28 atoms, 24 k-points, further k-points of its own for the field's response): 3.6 min on 16 vCPUs (AMD EPYC).", "pydefect, finite-size charge corrections, 22 runs: 2 to 4 s each on 4 vCPUs, summing to 54 s.", "Its runs, timed or not, include those on the perfect crystal, and the semilocal search for the defect's structures."]}}